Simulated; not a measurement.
{"formula": "Bi2Cu2ZrO4S2", "space_group": "I4/mmm", "property": "electric field gradients and quadrupole couplings", "method": {"name": "r²SCAN", "program": "dft", "known_error": "In our tests on 74 crystals, 83 quadrupole couplings of various elements lay typically 10% from the measured ones, and within 25% four times in five, though small ones can be far off."}, "notes": ["The gradients are for atoms at rest. Vzz is the tensor's principal value of largest size. A coupling is the size of eQVzz/h, for the isotope's tabulated quadrupole moment Q (Stone, IAEA, INDC(NDS)-0833, 2021, and for Bi arXiv:2503.19488). The gradients are calculated with harder PAW data than usual, which can change the gradients at elements other than Bi by about a tenth.", "Spin–orbit coupling is left out, which can move the gradients at and beside Bi. In our tests it moved some heavy elements' by next to nothing, and Bi's in Bi₂Se₃ by over half.", "The remaining notes are on the crystal's structure and ground state.", "r²SCAN binds monovalent Cu in oxides too weakly against divalent Cu and the metal, by about 0.1 eV for each Cu atom in our test against measurement. So it makes Cu₂O unstable against CuO and Cu, though the real one is stable.", "The ground state's two gaps alone don't show whether spin–orbit coupling has inverted the bands.", "r²SCAN puts Cu's and Ag's filled d levels too high, so such a compound's gap is typically 0.8 to 1.5 eV too narrow, and can close.", "With spin–orbit coupling a gap in r²SCAN is usually too narrow, unless the bands are inverted, so it needn't be nearer the real one than the gap without."], "structure": {"cell": {"a": 3.74, "c": 22.87}, "sites": [["Bi", "4e", 0, 0, 0.3878], ["Cu", "4d", 0, 0.5, 0.25], ["Zr", "2a", 0, 0, 0], ["O", "8g", 0, 0.5, 0.0546], ["S", "4e", 0, 0, 0.1852]], "relaxed_in": "r²SCAN", "starting_structure": "a calculated one from the Alexandria database"}, "values": {"sites": {"Bi": {"Vzz_1e21_V_per_m2": -11.5, "asymmetry": 0.0, "Vzz_axis": "along c", "isotope": "209Bi", "quadrupole_coupling_size_MHz": 117, "highest_NQR_line_MHz": 19.6}, "Cu": {"Vzz_1e21_V_per_m2": -0.89, "asymmetry": 0.0, "isotope": "63Cu", "quadrupole_coupling_size_MHz": 4.71, "highest_NQR_line_MHz": 2.36}, "Zr": {"Vzz_1e21_V_per_m2": 1.68, "asymmetry": 0.0, "isotope": "91Zr", "quadrupole_coupling_size_MHz": 7.14, "highest_NQR_line_MHz": 2.14}, "O": {"Vzz_1e21_V_per_m2": -2.29, "asymmetry": 0.45, "isotope": "17O", "quadrupole_coupling_size_MHz": 1.42, "highest_NQR_line_MHz": 0.41}, "S": {"Vzz_1e21_V_per_m2": 1.9, "asymmetry": 0.0, "isotope": "33S", "quadrupole_coupling_size_MHz": 3.19, "highest_NQR_line_MHz": 1.6}}}, "ground_state": {"method": "r²SCAN", "program": "dft", "energy_above_hull_meV_per_atom": 40, "magnetic_order": "none"}, "notes_on_the_results": {"notes": ["By Löwdin's projections, Bi's p orbital along the axis of Vzz holds 0.63 electrons, and the two across it 0.58 each on average. These counts move charge from anions to cations, so they compare only between sites with like neighbours, and to about 0.03 electron. In our tests an imbalance of under 0.2 electron followed the gradient poorly."]}, "run_times": {"this_property": ["r²SCAN single point with electric field gradients (11 atoms, 256 k-points, 800 eV cutoff): 27 s on 4 vCPUs (AMD EPYC).", "r²SCAN single point (11 atoms, 256 k-points): 16 s on 4 vCPUs (AMD EPYC).", "Together these used 2.9 vCPU-minutes."]}}